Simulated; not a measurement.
{"material": "amorphous SiO₂/largely crystalline HfO₂ with an oxide layer of 75% Y and 25% P", "family": "dipole layers between amorphous silica and largely crystalline hafnia", "design": {"dopant": "P", "codopant": "Y", "share": 75}, "added_cations_1e14_per_cm2": {"P": 1.81, "Y": 5.44}, "method": "Learned potentials made this structure. NEP89 quenched the two films, and PET-MAD relaxed them, and then, with every mass set to 25 u, melted the middle of the stack at 5000 K, held it at 3200 K for 4.5 ps, cooled it to 1400 K in 9 ps and then to 100 K, and relaxed it. r²SCAN at 500 eV (PAW, Γ point, dipole correction) then relaxed it for up to 12 steps, towards 0.12 eV/Å. Atoms tagged 0 stayed where the potentials put them, and those tagged 2 moved as one body. The undoped stacks' and crystalline oxides' values were calculated beforehand in the DFT code, with the same PAW files. A threshold shift is the vacuum step of a blank, which is the same stack with a layer of HfO₂, less this stack's. In trials with P alone, no chain of bonds joined the silica to the hafnia in 3 of 16 cells. The shift of such a cell is that of two separate faces with the oxide between them, and not of a bonded gate stack.", "check_against_measurements": "This method missed its check: for six elements, differences between mean shifts were 0.32 V off, where 0.25 was allowed and predicting no change gives 0.44. That supports a large change's direction, and not its size. The other quantities are unchecked. No measured shift was compared for P. Measured with Y alone, in other stacks: −0.14 V for 0.1 nm of its oxide, and −0.22 V for 0.7 nm (Zheng et al., IEEE Transactions on Electron Devices, 2022).", "limits": "There is no silicon channel, gate metal or fixed charge, and the layer was put at the interface by hand. The potentials have no explicit long-range electrostatics. PET-MAD's energies favour large dipoles more than r²SCAN's do, so it probably exaggerates differences between layers. The slab's free faces can set its gap. The melt's height is fixed by an assumed volume for each oxide, which the added thickness mostly repeats.", "note": "This is one small glass. Its step scatters from glass to glass by 0.6 to 1.2 V, depending on the layer, so only the mean of many is a prediction. A state's shares are as the DFT code divides it among the atoms, and another division would give other shares.", "zero_of_the_shifts": "The blank only adds HfO₂ to HfO₂, which should shift nothing, yet its vacuum step lies 0.26 ± 0.05 V from that of the stack with no layer, for an unknown cause. So the zero of these shifts is unsure by about that much, and those from the blank were mostly more negative than the measured ones.", "threshold_shift_of_all_cells_V": {"mean": -0.339, "standard_error": 0.076, "cells": 128, "mean_from_the_stack_with_no_layer": -0.074}, "r2SCAN": {"vacuum_step_hafnia_less_silica_eV": -2.088, "slab_gap_eV": 3.745, "highest_filled_state_shares": {"O": 0.95, "Si": 0.04, "Hf": 0.0, "P": 0.0, "Y": 0.01}, "lowest_empty_state_shares": {"O": 0.4, "Si": 0.0, "Hf": 0.6, "P": 0.0, "Y": 0.0}, "threshold_shift_V": 0.428, "largest_force_left_eV_per_angstrom": 0.084, "dopants": {"P": {"effective_coordination_number": 3.92, "oxygen_bond_angstrom": 1.536, "share_of_its_oxygens_on_Si": 0.25, "share_of_its_oxygens_on_Hf": 0.38}, "Y": {"effective_coordination_number": 4.92, "oxygen_bond_angstrom": 2.247, "share_of_its_oxygens_on_Si": 0.52, "share_of_its_oxygens_on_Hf": 0.44}}, "Si_O_Si_bridges": 40, "oxygens_on_one_Si": 16, "O_O_bonds": 0}, "structure_from_the_learned_potentials": {"cell_angstrom": [10.5, 10.5, 29.0], "elements": "O O O O O O Si O O O O Si O Si O O O O O O Si Si O O O Si O O Si Si O O Si O O O Si Si O O O Si O Si O Si O O O O O Si Si Si O O Si Si O Si O Si O Si O O O Si O O O Si O Hf Hf O O Hf O Hf Hf O O Hf O O Hf O O O O O Hf Hf Hf O O O O O O Hf O Hf O O O Hf O Hf O Hf Hf Hf O O Hf O O O O O O Hf O O O O O O O O Hf O O O Hf Hf O O Hf Hf O O O O O O O P O Y O Y Y O Y P Y Y O O O O O O", "tags": "0111001010010010101010111001010000101100101101000110011100100100110111011222112211222222211111112221222212221112211111212111122211211221212221111111111111111111111111", "positions_angstrom": [[5.513, 0.102, 5.344], [5.185, 6.424, 13.641], [2.606, 5.685, 12.832], [6.321, 7.032, 10.114], [1.048, 9.253, 6.107], [4.401, 6.578, 8.232], [4.385, 3.519, 9.5], [0.268, 1.223, 5.303], [7.055, 1.954, 11.441], [9.171, 1.807, 7.289], [7.974, 6.078, 5.175], [3.907, 10.401, 13.303], [6.774, 4.021, 6.153], [9.333, 6.546, 7.916], [3.436, 8.835, 13.16], [2.059, 8.61, 8.421], [8.368, 7.024, 12.246], [5.366, 3.629, 8.234], [9.408, 6.518, 9.577], [2.837, 3.448, 8.794], [5.209, 7.64, 9.183], [8.251, 4.642, 5.953], [4.683, 2.081, 10.247], [8.502, 4.645, 11.383], [5.087, 0.293, 12.257], [6.03, 10.327, 8.358], [4.247, 4.987, 6.19], [6.674, 0.096, 9.795], [10.263, 1.562, 8.441], [2.501, 8.378, 9.955], [8.074, 7.434, 7.362], [4.642, 2.486, 5.936], [9.298, 1.867, 5.669], [9.106, 3.44, 5.231], [9.248, 1.02, 9.682], [2.879, 0.58, 5.843], [7.89, 0.779, 10.593], [1.669, 5.768, 11.522], [4.71, 0.629, 7.817], [7.489, 8.835, 5.248], [4.094, 0.234, 14.841], [4.408, 0.924, 6.227], [2.055, 6.894, 10.448], [1.602, 0.482, 11.548], [7.22, 0.104, 7.304], [8.003, 5.528, 16.347], [5.75, 8.758, 8.121], [9.016, 5.047, 7.342], [2.831, 7.26, 6.287], [1.816, 1.681, 10.516], [1.791, 9.543, 10.862], [1.318, 0.357, 6.223], [1.547, 7.996, 7.014], [1.631, 3.127, 9.8], [0.152, 6.182, 11.984], [1.577, 4.233, 10.991], [7.268, 7.373, 5.928], [4.265, 6.544, 6.61], [6.773, 4.43, 13.622], [5.257, 3.793, 6.622], [1.049, 0.831, 7.76], [5.355, 1.834, 11.716], [5.643, 7.14, 5.968], [7.098, 10.354, 5.692], [2.561, 0.784, 12.824], [4.094, 8.449, 10.1], [0.276, 7.023, 7.296], [5.725, 5.176, 14.588], [4.652, 4.675, 10.561], [0.259, 3.009, 8.989], [8.124, 0.929, 5.031], [9.17, 6.114, 11.17], [3.672, 1.458, 17.489], [0.512, 1.909, 23.539], [0.512, 7.164, 23.537], [5.765, 3.062, 23.96], [0.12, 0.693, 12.173], [7.852, 6.239, 19.781], [9.266, 8.313, 23.961], [9.263, 9.749, 22.433], [0.482, 8.778, 19.373], [9.299, 9.676, 20.353], [2.257, 8.311, 23.963], [7.512, 7.165, 23.542], [7.512, 0.66, 21.952], [4.011, 0.659, 21.95], [2.262, 4.498, 22.44], [5.763, 8.313, 23.969], [9.263, 5.871, 23.91], [4.817, 6.859, 19.323], [9.267, 4.713, 20.344], [0.555, 5.604, 17.434], [4.035, 3.389, 16.857], [3.344, 7.182, 14.146], [3.872, 8.413, 19.895], [4.316, 4.46, 15.023], [7.516, 3.386, 22.145], [4.012, 5.911, 21.955], [0.515, 5.902, 21.957], [6.44, 5.732, 15.917], [0.514, 3.376, 22.148], [4.012, 7.162, 23.541], [5.759, 0.622, 23.907], [2.261, 9.747, 22.432], [8.707, 2.178, 18.756], [0.512, 8.626, 22.139], [2.265, 5.869, 23.911], [5.764, 4.502, 22.436], [3.542, 7.882, 16.034], [4.272, 1.065, 19.364], [1.173, 8.778, 17.45], [5.762, 9.75, 22.438], [9.266, 4.5, 22.439], [6.784, 3.203, 18.701], [3.34, 5.158, 17.692], [2.006, 7.122, 19.252], [7.445, 9.941, 19.628], [5.479, 9.684, 20.376], [2.26, 3.058, 23.968], [6.18, 4.717, 20.128], [4.013, 3.385, 22.151], [8.439, 10.367, 17.851], [2.235, 4.614, 20.382], [4.051, 5.085, 19.614], [8.728, 4.235, 15.654], [9.261, 0.619, 23.905], [4.013, 8.633, 22.152], [0.512, 0.652, 21.954], [2.372, 2.973, 15.765], [8.808, 6.823, 15.834], [7.511, 5.912, 21.957], [6.073, 3.18, 16.932], [1.993, 6.93, 17.036], [9.263, 3.061, 23.965], [5.76, 5.871, 23.91], [6.314, 1.286, 19.257], [7.513, 1.916, 23.535], [0.53, 5.385, 19.479], [7.511, 8.633, 22.151], [2.261, 0.617, 23.904], [4.011, 1.912, 23.536], [0.724, 2.082, 20.116], [2.121, 9.476, 20.362], [3.946, 9.69, 18.416], [1.422, 6.882, 15.002], [9.812, 7.102, 19.537], [9.913, 1.559, 16.582], [9.781, 9.422, 13.739], [8.407, 10.231, 11.769], [9.373, 0.127, 12.938], [0.591, 3.426, 18.729], [9.825, 7.276, 14.051], [0.172, 0.607, 18.768], [2.685, 3.411, 13.648], [0.309, 3.612, 16.278], [2.534, 1.749, 20.11], [2.972, 10.127, 16.529], [9.392, 1.072, 17.902], [6.266, 5.596, 11.661], [8.772, 3.468, 13.447], [8.795, 1.272, 13.716], [4.639, 2.796, 12.769], [7.866, 5.207, 18.004], [0.394, 3.664, 13.999], [7.293, 8.04, 19.254], [4.593, 3.202, 19.017]]}, "structure_after_r2SCAN": {"cell_angstrom": [10.5, 10.5, 29.0], "elements": "O O O O O O Si O O O O Si O Si O O O O O O Si Si O O O Si O O Si Si O O Si O O O Si Si O O O Si O Si O Si O O O O O Si Si Si O O Si Si O Si O Si O Si O O O Si O O O Si O Hf Hf O O Hf O Hf Hf O O Hf O O Hf O O O O O Hf Hf Hf O O O O O O Hf O Hf O O O Hf O Hf O Hf Hf Hf O O Hf O O O O O O Hf O O O O O O O O Hf O O O Hf Hf O O Hf Hf O O O O O O O P O Y O Y Y O Y P Y Y O O O O O O", "tags": "0111001010010010101010111001010000101100101101000110011100100100110111011222112211222222211111112221222212221112211111212111122211211221212221111111111111111111111111", "positions_angstrom": [[5.513, 0.102, 5.344], [5.374, 6.406, 13.462], [2.744, 5.651, 12.711], [6.332, 7.018, 10.087], [1.048, 9.253, 6.107], [4.401, 6.578, 8.232], [4.378, 3.505, 9.485], [0.268, 1.223, 5.303], [7.14, 1.95, 11.362], [9.171, 1.807, 7.289], [7.974, 6.078, 5.175], [4.02, 10.356, 13.15], [6.774, 4.021, 6.153], [9.333, 6.546, 7.916], [3.534, 8.798, 13.004], [2.059, 8.61, 8.421], [8.475, 6.982, 12.234], [5.366, 3.629, 8.234], [9.449, 6.552, 9.56], [2.837, 3.448, 8.794], [5.212, 7.642, 9.174], [8.251, 4.642, 5.953], [4.723, 2.068, 10.202], [8.614, 4.627, 11.272], [5.191, 0.239, 12.105], [6.03, 10.327, 8.358], [4.247, 4.987, 6.19], [6.711, 0.055, 9.786], [10.263, 1.562, 8.441], [2.51, 8.345, 9.936], [8.074, 7.434, 7.362], [4.642, 2.486, 5.936], [9.298, 1.867, 5.669], [9.106, 3.44, 5.231], [9.294, 0.973, 9.667], [2.879, 0.58, 5.843], [7.939, 0.732, 10.558], [1.752, 5.717, 11.45], [4.71, 0.629, 7.817], [7.489, 8.835, 5.248], [4.268, 0.182, 14.676], [4.408, 0.924, 6.227], [2.098, 6.829, 10.352], [1.632, 0.439, 11.496], [7.22, 0.104, 7.304], [8.202, 5.509, 16.162], [5.75, 8.758, 8.121], [9.016, 5.047, 7.342], [2.831, 7.26, 6.287], [1.835, 1.616, 10.436], [1.759, 9.468, 10.865], [1.318, 0.357, 6.223], [1.547, 7.996, 7.014], [1.635, 3.082, 9.776], [0.251, 6.148, 11.937], [1.619, 4.164, 10.988], [7.268, 7.373, 5.928], [4.265, 6.544, 6.61], [6.916, 4.379, 13.488], [5.257, 3.793, 6.622], [1.049, 0.831, 7.76], [5.455, 1.796, 11.635], [5.643, 7.14, 5.968], [7.098, 10.354, 5.692], [2.663, 0.74, 12.713], [4.1, 8.45, 10.093], [0.276, 7.023, 7.296], [5.895, 5.17, 14.436], [4.624, 4.654, 10.558], [0.248, 3.011, 8.992], [8.124, 0.929, 5.031], [9.266, 6.104, 11.133], [3.874, 1.391, 17.284], [0.831, 1.83, 23.271], [0.832, 7.084, 23.269], [6.084, 2.983, 23.692], [0.171, 0.703, 12.151], [8.146, 6.151, 19.54], [9.585, 8.234, 23.694], [9.582, 9.669, 22.165], [0.77, 8.691, 19.147], [9.592, 9.622, 20.087], [2.576, 8.232, 23.695], [7.831, 7.086, 23.274], [7.831, 0.58, 21.684], [4.331, 0.58, 21.682], [2.582, 4.418, 22.172], [6.082, 8.234, 23.701], [9.582, 5.792, 23.642], [5.118, 6.774, 19.07], [9.563, 4.619, 20.09], [0.804, 5.523, 17.216], [4.242, 3.319, 16.634], [3.529, 7.136, 13.965], [4.188, 8.338, 19.629], [4.472, 4.495, 14.87], [7.835, 3.306, 21.877], [4.332, 5.831, 21.687], [0.835, 5.823, 21.689], [6.641, 5.73, 15.747], [0.833, 3.297, 21.88], [4.331, 7.082, 23.273], [6.079, 0.542, 23.639], [2.58, 9.667, 22.164], [8.985, 2.122, 18.342], [0.831, 8.547, 21.871], [2.584, 5.79, 23.643], [6.083, 4.423, 22.168], [3.78, 7.793, 15.844], [4.567, 0.986, 19.114], [1.424, 8.703, 17.23], [6.081, 9.671, 22.17], [9.585, 4.421, 22.171], [7.055, 3.116, 18.39], [3.588, 5.074, 17.501], [2.277, 7.061, 19.02], [7.749, 9.844, 19.317], [5.801, 9.592, 20.117], [2.58, 2.979, 23.7], [6.477, 4.616, 19.9], [4.332, 3.305, 21.883], [8.772, 10.262, 17.56], [2.55, 4.551, 20.13], [4.368, 4.994, 19.38], [8.935, 4.251, 15.427], [9.58, 0.54, 23.638], [4.332, 8.554, 21.884], [0.831, 0.573, 21.686], [2.565, 2.94, 15.573], [9.002, 6.835, 15.765], [7.83, 5.832, 21.69], [6.291, 3.111, 16.652], [2.243, 6.85, 16.824], [9.582, 2.982, 23.697], [6.08, 5.792, 23.642], [6.61, 1.187, 18.952], [7.832, 1.836, 23.267], [0.831, 5.296, 19.246], [7.831, 8.554, 21.883], [2.58, 0.537, 23.636], [4.33, 1.832, 23.268], [1.03, 1.974, 19.871], [2.437, 9.414, 20.098], [4.27, 9.612, 18.159], [1.605, 6.861, 14.833], [10.098, 7.017, 19.322], [10.281, 1.416, 16.273], [9.856, 9.422, 13.699], [8.463, 10.198, 11.742], [9.423, 0.122, 12.905], [0.882, 3.339, 18.517], [9.968, 7.282, 13.966], [0.467, 0.538, 18.502], [2.82, 3.387, 13.466], [0.508, 3.549, 16.056], [2.844, 1.692, 19.892], [3.178, 10.055, 16.349], [9.71, 0.975, 17.587], [6.375, 5.492, 11.525], [8.921, 3.44, 13.278], [8.823, 1.263, 13.665], [4.784, 2.736, 12.724], [8.096, 5.098, 17.787], [0.557, 3.596, 13.818], [7.608, 7.949, 18.977], [4.893, 3.112, 18.768]]}, "run_times": ["melt and quench of 2 cells with the learned potential PET-MAD, 64 runs (166 atoms): 2,109 to 5,119 s each on 4 vCPUs (AMD EPYC, Intel Xeon).", "r²SCAN relaxation, 128 runs (166 atoms): 110 to 1,414 s each on 16 vCPUs (AMD EPYC, Intel Xeon).", "HSE06 single point, 4 runs (166 atoms): 738 to 1,141 s each on 16 vCPUs (Intel Xeon)."]}